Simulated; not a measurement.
{"formula": "Na17Al5O16", "space_group": "Cm", "property": "spin–orbit splittings at the band edges", "method": {"name": "r²SCAN with spin–orbit coupling", "program": "dft", "known_error": "In our tests on 11 semiconductors with no atom heavier than tellurium, r²SCAN's split-off energies were typically 5% under the measured ones (in Carrier and Wei, arXiv:cond-mat/0403409), while its gaps are usually too narrow, and its spin splittings have had only one test against measurement (Sakano et al., arXiv:1205.3005)."}, "notes": ["The bands, and so the gap, were made self-consistent with spin–orbit coupling, with no atom moved.", "Coordinates of k are in the reciprocal axes of the conventional cell.", "The remaining notes are on the crystal's structure and ground state.", "The gap in r²SCAN is typically 20 to 30% too narrow, by our tests."], "structure": {"cell": {"a": 5.938, "b": 32.829, "c": 5.947, "beta": 119.69}, "sites": [["Na", "2a", 0, 0, 0], ["Na", "4b", 0.0003, 0.0886, 0.2969], ["Na", "4b", 0.0041, 0.1762, 0.0231], ["Na", "4b", 0.035, 0.454, 0.4115], ["Na", "4b", 0.0352, 0.3622, 0.4347], ["Na", "4b", 0.0595, 0.2704, 0.4362], ["Na", "4b", 0.4478, 0.2245, 0.8621], ["Na", "4b", 0.4634, 0.0458, 0.8764], ["Na", "4b", 0.4625, 0.1369, 0.903], ["Al", "2a", 0.9991, 0, 0.4843], ["Al", "4b", 0.4985, 0.4098, 0.8148], ["Al", "4b", 0.4982, 0.3197, 0.4958], ["O", "2a", 0.2853, 0, 0.47], ["O", "2a", 0.7143, 0, 0.1852], ["O", "4b", 0.0059, 0.2165, 0.7182], ["O", "4b", 0.2108, 0.3143, 0.1977], ["O", "4b", 0.2139, 0.4069, 0.8313], ["O", "4b", 0.2803, 0.1855, 0.4718], ["O", "4b", 0.2831, 0.093, 0.1139], ["O", "4b", 0.4987, 0.4566, 0.6628], ["O", "4b", 0.4994, 0.3702, 0.6134]], "relaxed_in": "r²SCAN", "starting_structure": "a calculated one from the Materials Project"}, "values": {"r²SCAN_gap_without_the_coupling_eV": 3.17, "r²SCAN_gap_with_the_coupling_eV": 3.17, "valence_top_at": "near k = (0.42, 0.25, 0.17)", "conduction_bottom_at": "Γ", "valence_spin_splitting_meV": 1, "conduction_spin_splitting_meV": 0, "conduction_spin_splitting_coefficient_α_eV_Å": "under 0.05"}, "ground_state": {"method": "r²SCAN", "program": "dft", "energy_above_hull_meV_per_atom": 0, "magnetic_order": "none"}, "notes_on_the_results": {"notes": ["Without the coupling, neither edge is a threefold level that lies clear of the other bands, so no split-off energy is given.", "Spins at the valence edge: the band's two branches lie within 1 meV of each other. The edge lies 0.183 Å⁻¹ from the zone-boundary point k = (0.5, 0.5, 0), where time reversal makes them meet, and 1.6 meV higher than the band there. That is more than the splitting, so the edge has been moved by something else, and no linear coefficient describes it.", "Spins at the conduction edge: the band's two branches lie within 1 meV of each other. Near Γ they have no splitting that is linear in k, or one with a coefficient under 0.05 eV Å."]}, "run_times": {"this_property": ["r²SCAN+SOC single point with band energies (38 atoms, 20 k-points, with a search for the band edges over many further k-points): 2.2 min on 16 vCPUs (AMD EPYC)."]}}